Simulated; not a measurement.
{"formula": "BaLa2Co3O9", "space_group": "Cm", "property": "band gap", "method": {"name": "HSE06, without phonons or spin–orbit coupling", "program": "dft", "known_error": "In our tests on 44 magnetic insulators of 3d metals, HSE06 missed the measured gap, mostly an edge of absorption, by 0.7 eV on average, and was usually too wide."}, "notes": ["Whether the gap is direct is judged in the zone of the magnetic cell, which is twice as large as the crystal's primitive cell and folds its bands.", "HSE06 can hold up moments and open a false gap in a compound that is really a metal, as many with one d electron or a mixed valence are.", "The remaining notes are on the crystal's structure and ground state.", "r²SCAN+U can choose the wrong magnetic order, or give one to a crystal that really has none."], "caution": "Some of these results are doubtful; see the notes after them.", "structure": {"cell": {"a": 9.522, "b": 5.529, "c": 13.389, "beta": 90.98}, "sites": [["Ba", "2a", 0, 0, 0], ["Ba", "2a", 0.0063, 0, 0.5019], ["La", "2a", 0.3367, 0, 0.6709], ["La", "2a", 0.3349, 0, 0.169], ["La", "2a", 0.6636, 0, 0.8331], ["La", "2a", 0.6781, 0, 0.3336], ["Co", "2a", 0.0081, 0, 0.2514], ["Co", "2a", 0.3336, 0, 0.9184], ["Co", "2a", 0.3382, 0, 0.4186], ["Co", "2a", 0.6681, 0, 0.5832], ["Co", "2a", 0.6698, 0, 0.0839], ["Co", "2a", 0.9995, 0, 0.7515], ["O", "2a", 0.1644, 0, 0.3407], ["O", "2a", 0.1821, 0, 0.8216], ["O", "2a", 0.4855, 0, 0.0144], ["O", "2a", 0.5232, 0, 0.4883], ["O", "2a", 0.8159, 0, 0.6788], ["O", "2a", 0.8511, 0, 0.168], ["O", "4b", 0.0723, 0.2594, 0.6698], ["O", "4b", 0.1088, 0.2566, 0.1778], ["O", "4b", 0.2423, 0.2534, -0.0047], ["O", "4b", 0.2691, 0.2381, 0.5059], ["O", "4b", 0.4253, 0.2392, 0.8333], ["O", "4b", 0.4031, 0.2359, 0.3283]], "relaxed_in": "r²SCAN+U (U = 2.3 eV on Co)", "starting_structure": "a calculated one from the Materials Project"}, "values": {"band_gap_eV": 0.23, "gap_type": "indirect", "least_direct_gap_eV": 0.35, "sizes_of_the_largest_moments_within_atomic_spheres_μB": {"Co": 2.93, "O": 0.14}}, "ground_state": {"method": "r²SCAN+U", "program": "dft", "energy_above_hull_meV_per_atom": 50, "band_gap_eV": 0.0, "magnetic_order": "antiferromagnetic", "kind_of_order_is_decided_in_this_method": false}, "notes_on_the_results": {"notes": ["Those differ slightly, which adds to the error of any difference between the runs, and can by itself fail a check.", "The remaining notes are on the crystal's structure and ground state.", "Started from a learned potential's guess instead, DFT relaxes the crystal into another form, with space group Cc and 11.75 Å³ per atom, which is 5 meV per atom lower.", "Another structure of this formula, one from the Materials Project in space group C2/m, lies 7 meV per atom below the crystal.", "The magnetic order is undecided, since the lowest states are too close to rank with confidence.", "The crystal comes out as a metal with its U, which suits insulators: a U favours moments, and an order of charges or orbitals that would open a gap can be missed."]}, "run_times": {"this_property": ["HSE06 single point with band energies, with its SCF unconverged, 3 runs (60 atoms, 9 k-points, spin-polarised): from 5.8 min (bands at 14 k-points) to 9.2 min (bands at 10 k-points) on 32 vCPUs (Intel Xeon), summing to 21 min.", "HSE06 single point with band energies, 3 runs (60 atoms, 9 k-points, spin-polarised): from 44 min (bands at 15 k-points) to 91 min (bands at 10 k-points) on 32 vCPUs, summing to 3.1 h.", "PBEsol+U single point, 8 runs (60 atoms, 9 k-points, spin-polarised): 12 to 60 s each on 16 vCPUs, summing to 4.8 min.", "PBEsol+U search for the lowest filling of the orbitals (60 atoms, 9 k-points, spin-polarised, light settings): 48 min on 16 vCPUs (Intel Xeon).", "HSE06 single point with band energies (60 atoms, 9 k-points, bands at 10 k-points, spin-polarised): 11 min on 32 vCPUs (Intel Xeon).", "Together these used 129 vCPU-hours."]}}